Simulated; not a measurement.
{"formula": "Al2W3O12", "space_group": "Pbcn", "property": "relaxed structure and ground state", "method": {"name": "revPBE+D3", "program": "dft", "in_general": "The crystal is relaxed with density functional theory in a plane-wave PAW code, using revPBE+D3, with spin. That is revPBE, a GGA functional, with the D3(BJ) correction for dispersion forces. DFT starts from a learned potential's guess (PET-MAD or PET-OMat) where that lies near the starting structure, and from the starting structure too where the guess goes far. A few collinear magnetic orders are tried wherever a moment survives, and the relaxation keeps the starting symmetry unless such an order lowers it. All this is at 0 K, for perfectly ordered crystals, without zero-point energy, spin–orbit coupling or a Hubbard U."}, "caution": "Some of these results are doubtful; see the notes after them.", "values": {"volume_Å3_per_atom": 15.5, "density_g_per_cm3": 5.03, "formation_energy_eV_per_atom": -2.293, "band_gap_eV": 4.53, "least_direct_gap_eV": 4.59, "magnetic_order": "none"}, "structure": {"cell": {"a": 12.579, "b": 9.119, "c": 9.187}, "sites": [["Al", "8d", 0.1209, 0.2503, 0.0365], ["W", "4c", 0, 0.5237, 0.25], ["W", "8d", 0.1452, 0.0993, 0.3783], ["O", "8d", 0.0192, 0.1765, 0.4216], ["O", "8d", 0.0613, 0.3663, 0.8862], ["O", "8d", 0.0992, 0.4089, 0.1704], ["O", "8d", 0.1411, 0.0947, 0.9028], ["O", "8d", 0.1757, 0.1339, 0.1914], ["O", "8d", 0.2425, 0.1787, 0.495]], "relaxed_in": "revPBE+D3", "starting_structure": "a calculated one from the Materials Project", "before_relaxation": {"space_group": "Pbcn", "cell": {"a": 12.608, "b": 9.087, "c": 9.165}, "sites": [["Al", "8d", 0.1197, 0.2502, 0.035], ["W", "4c", 0, 0.524, 0.25], ["W", "8d", 0.1449, 0.1025, 0.3806], ["O", "8d", 0.02, 0.1808, 0.4262], ["O", "8d", 0.0644, 0.365, 0.8827], ["O", "8d", 0.0966, 0.4091, 0.1653], ["O", "8d", 0.14, 0.0914, 0.9075], ["O", "8d", 0.1708, 0.1366, 0.1924], ["O", "8d", 0.2445, 0.1818, 0.4933]]}}, "notes_on_the_results": {"notes": ["Relaxed Al₂W₃O₁₂: space group Pbcn, 68 atoms in the primitive cell, 15.50 Å³ per atom, 5.03 g/cm³", "Neighbours: Al has 6 O at 1.88 to 1.93 Å [AlO₆ octahedron]. W1 and W2 have 4 O at 1.78 to 1.79 Å [WO₄ tetrahedron]. O1, O2, O3, O4, O5 and O6 have 1 W at 1.78 to 1.79 Å and 1 Al at 1.88 to 1.93 Å (W–O–Al 138 to 177°). The shortest Al–W distance is 3.44 Å.", "Formation energy: −2.293 eV per atom, from fcc Al (space group Fm-3m), bcc W (space group Im-3m) and O₂ molecules.", "D3's coefficients for W aren't steady in this crystal. As its lengths go from 85% to 102%, their change moves D3's energy by 59 meV per atom, by the program s-dftd3. In our tests of HSE06+D3, crystals in which it moved by over 8 meV per atom typically came out 2% larger in volume than in r²SCAN+rVV10, and others 3% smaller. So this cell and its energy may be false.", "Magnetism: no moments survive from a start with parallel spins.", "Band gap (revPBE+D3): 4.53 eV, indirect, from Γ to a point near k = (0, 0.42, 0). At their nearest, the two edges' k-points lie 0.29 Å⁻¹ apart. The least direct gap is 4.59 eV, at a point near k = (0, 0.18, 0). Here k is in the reciprocal axes of the conventional cell."], "on_the_method": {"caveats": ["D3's coefficients for W aren't steady in this crystal. As its lengths go from 85% to 102%, their change moves D3's energy by 59 meV per atom, by the program s-dftd3. In our tests of HSE06+D3, crystals in which it moved by over 8 meV per atom typically came out 2% larger in volume than in r²SCAN+rVV10, and others 3% smaller. So this cell and its energy may be false.", "D3's coefficients change steeply with this crystal's size, which may have given it a false cell, energy, modulus or magnetic order."]}}, "run_times": {"this_calculation": ["The learned potential PET-MAD, first guess at the structure, which DFT may not use (68 atoms): 32 s on 4 vCPUs (AMD EPYC).", "revPBE+D3 single point, 2 runs (68 atoms): 17 s (8 k-points, spin-polarised) and 18 s (36 k-points) on 16 vCPUs.", "revPBE+D3 relaxation (68 atoms, 8 k-points, 6 steps): 17 s on 16 vCPUs (Intel Xeon).", "revPBE+D3 single point with band energies, 3 runs (68 atoms, 8 k-points): from 16 s (bands at 15 k-points) to 1.8 min (bands at 48 k-points) on 16 vCPUs, summing to 2.5 min.", "s-dftd3, D3 dispersion energies at several volumes (68 atoms): 2 s on 4 vCPUs (AMD EPYC).", "Together these used 56 vCPU-minutes."]}}